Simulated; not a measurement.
{"formula": "RbCuRuF6", "space_group": "C2/c", "property": "Mössbauer parameters", "of": {"nucleus": "99Ru"}, "method": {"name": "r²SCAN", "program": "dft", "known_error": "In our tests its isomer shifts missed 11 measured ones by 0.06 mm/s on average, of a range of 1.9."}, "notes": ["The parameters are for atoms at rest. Velocities are for the γ ray of 89.4 keV. The coupling is eQVzz, for the excited level's tabulated quadrupole moment Q of +231 mb (Stone, IAEA, INDC(NDS)-0833, 2021).", "The hyperfine field rests on the calculated magnetic order, leaves out its orbital and dipolar parts, which can be as large, and isn't given as a value. In our tests on two oxides, with parallel spins, it was 0.9 and 2.9 times the measured one.", "The isomer shift is against Ru metal, from the density at the nucleus by a straight line that is fitted to the measured shifts of 11 sites. Four of those are complex ions, which we calculated in salts of our own choice. We haven't compared this nucleus's calculated couplings with measured ones.", "The gradients are those of the magnetic state, whose order, uneven filling of the orbitals or slight distortion can give a site a gradient or an asymmetry that the structure's symmetry forbids.", "The gradient at Ru depends on how its open d shell is filled, which spin–orbit coupling, left out here, can change. In our tests on four salts of Fe with nearly degenerate d orbitals, the splittings were mostly 1.6 to 3 times too large.", "The remaining notes are on the crystal's structure and ground state.", "r²SCAN can choose the wrong magnetic order, or give one to a crystal that really has none."], "caution": "The crystal's structure or ground state is in some doubt; see the notes after the results.", "structure": {"cell": {"a": 10.068, "b": 10.604, "c": 7.036, "beta": 131.76}, "sites": [["Rb", "4e", 0, 0.3501, 0.25], ["Cu", "4a", 0, 0, 0], ["Ru", "4c", 0.25, 0.25, 0], ["F", "4e", 0, 0.0664, 0.25], ["F", "4e", 0, 0.6763, 0.25], ["F", "8f", 0.2028, 0.1105, 0.133], ["F", "8f", 0.2096, 0.1475, 0.7339]], "relaxed_in": "r²SCAN", "starting_structure": "a calculated one from the Alexandria database"}, "values": {"sites": {"Ru": {"isomer_shift_mm_per_s": -0.73, "quadrupole_coupling_mm_per_s": -1.34, "Vzz_1e21_V_per_m2": -17.2, "asymmetry": 0.59, "Vzz_axis": "at 80° to its shortest bond (to F)", "contact_hyperfine_field_T": null}}}, "ground_state": {"method": "r²SCAN", "program": "dft", "energy_above_hull_meV_per_atom": 41, "magnetic_order": "antiferromagnetic"}, "notes_on_the_results": {"notes": ["At Ru the calculation gives a contact hyperfine field of size 22.6 T.", "By Löwdin's projections, Ru's d orbitals hold 6.20 electrons, and dxy + dx²−y² − (dxz + dyz)/2 − dz² is −0.68, with z along the axis of Vzz. These counts move charge from anions to cations, so they compare only between sites with like neighbours, and to about 0.03 electron. A positive imbalance makes Vzz more positive, but uneven p orbitals, which aren't counted, often outweigh it.", "The remaining notes are on the crystal's structure and ground state.", "The crystal's relaxation began in space group Imma with 18 atoms in the primitive cell, and didn't keep that symmetry.", "Without a U, the gap in r²SCAN of a compound with moments on an open d shell can be several times too narrow.", "The ground state leaves out spin–orbit coupling, which is strong on Ru, and can change or remove the moments, and with them the order and any gap."]}, "run_times": {"this_property": ["r²SCAN single point with electric field gradients (18 atoms, 150 k-points, spin-polarised): 51 s on 16 vCPUs (AMD EPYC).", "r²SCAN single point (18 atoms, 150 k-points, spin-polarised): 94 s on 16 vCPUs (Intel Xeon).", "Together these used 39 vCPU-minutes."]}}